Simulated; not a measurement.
{"formula": "Hf2VAl3", "space_group": "R-3m", "property": "electric field gradients and quadrupole couplings", "method": {"name": "r²SCAN", "program": "dft", "known_error": "In our tests on 74 crystals, none a known magnet or with a U, 83 quadrupole couplings lay typically 10% from the measured ones, but small ones can be far off, and in four salts with nearly degenerate d orbitals Fe's Mössbauer splittings were mostly 1.6 to 3 times too large."}, "notes": ["The gradients are for atoms at rest. Vzz is the tensor's principal value of largest size. A coupling is the size of eQVzz/h, for the isotope's tabulated quadrupole moment Q (Stone, IAEA, INDC(NDS)-0833, 2021).", "Spin–orbit coupling is left out, which can move the gradients at and beside Hf. In our tests it moved some heavy elements' by next to nothing, and Bi's in Bi₂Se₃ by over half.", "The gradients are those of the magnetic state, whose order, uneven filling of the orbitals or slight distortion can give a site a gradient or an asymmetry that the structure's symmetry forbids. Where it makes a site's atoms differ, the largest is given. An NQR line leaves out the hyperfine field of that order, which would split it.", "The remaining notes are on the crystal's structure and ground state.", "r²SCAN can give a metal moments that are too large, or that the real one lacks, and can choose the wrong order."], "caution": "Some of these results are doubtful; see the notes after them.", "values": {"sites": {"Hf": {"Vzz_1e21_V_per_m2": 6.74, "asymmetry": 0.0, "isotope": "177Hf", "quadrupole_coupling_size_MHz": 549, "highest_NQR_line_MHz": 118}, "V": {"Vzz_1e21_V_per_m2": 2.67, "asymmetry": 0.0, "isotope": "51V", "quadrupole_coupling_size_MHz": 3.36, "highest_NQR_line_MHz": 0.72}, "Al": {"Vzz_1e21_V_per_m2": -2.18, "asymmetry": 0.02, "Vzz_axis": "towards a neighbouring V", "isotope": "27Al", "quadrupole_coupling_size_MHz": 7.73, "highest_NQR_line_MHz": 2.32}}}, "structure": {"cell": {"a": 5.273, "c": 12.962}, "sites": [["Hf", "6c", 0, 0, 0.3723], ["V", "3a", 0, 0, 0], ["Al", "9d", 0.5, 0, 0.5]], "relaxed_in": "r²SCAN", "starting_structure": "a calculated one, made by putting other elements into a structure from the Materials Project or the Crystallography Open Database and relaxing it with the learned potential PET-OMat"}, "ground_state": {"method": "r²SCAN", "program": "dft", "energy_above_hull_meV_per_atom": 0, "magnetic_order": "antiferromagnetic"}, "notes_on_the_results": {"notes": ["Among the atoms of Al, Vzz lies along 3 different directions.", "By Löwdin's projections, Al's p orbital along the axis of Vzz holds 0.94 electrons, and the two across it 0.78 each on average. These counts move charge from anions to cations, so they compare only between sites with like neighbours, and to about 0.03 electron. In our tests an imbalance of under 0.2 electron followed the gradient poorly.", "At Hf and V, a coarser mesh of k-points may change the gradient by up to a quarter, or by 0.04 × 10²¹ V/m² where it is small."]}, "run_times": {"this_property": ["r²SCAN single point with electric field gradients, 2 runs (12 atoms, spin-polarised): 15 s (500 k-points) and 23 s (864 k-points) on 16 vCPUs (AMD EPYC).", "r²SCAN single point (12 atoms, 500 k-points, spin-polarised): 20 s on 16 vCPUs (AMD EPYC).", "Together these used 15 vCPU-minutes."]}}